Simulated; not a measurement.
{"formula": "C10H8N4O14SYb2", "space_group": "C2/c", "property": "band gap", "method": {"name": "HSE06, without phonons or spin–orbit coupling", "program": "dft", "known_error": "We have no test on such magnets, and in our tests on 44 magnetic insulators of 3d metals HSE06 missed the measured gap by 0.7 eV on average."}, "notes": ["The least direct gap is taken within one spin.", "Spin–orbit coupling, which is left out, splits a partly filled f shell, and may change this gap markedly.", "Coordinates of k are in the reciprocal axes of the conventional cell.", "The remaining notes are on the crystal's structure and ground state.", "r²SCAN binds trivalent Yb too weakly, by about 0.6 eV for each Yb atom beyond its usual error, and divalent YbCl₂ by 0.4, in our tests against measurement. It also puts Yb's filled 4f levels too high, which narrows the gap of a compound of divalent Yb or closes it.", "r²SCAN+rVV10 can choose the wrong magnetic order, or give one to a crystal that really has none."], "caution": "The crystal's structure or ground state is in some doubt; see the notes after the results.", "structure": {"cell": {"a": 20.69, "b": 6.544, "c": 12.846, "beta": 107.26}, "sites": [["Yb", "8f", 0.1475, 0.0786, 0.2892], ["C", "8f", 0.0834, 0.4811, 0.0926], ["C", "8f", 0.1254, 0.3865, 0.9611], ["C", "8f", 0.1316, 0.2306, 0.0364], ["C", "8f", 0.1541, 0.4118, 0.8694], ["C", "8f", 0.1629, 0.027, 0.0469], ["O", "8f", 0.0428, 0.0923, 0.7006], ["O", "8f", 0.0484, 0.162, 0.3322], ["O", "8f", 0.1637, 0.4104, 0.3398], ["O", "8f", 0.17, 0.2552, 0.8262], ["O", "8f", 0.1711, 0.0587, 0.6389], ["O", "8f", 0.1795, 0.0574, 0.4717], ["O", "8f", 0.2383, 0.404, 0.6776], ["N", "8f", 0.0944, 0.458, 0.4992], ["N", "8f", 0.1062, 0.2932, 0.1184], ["H", "8f", 0.0598, 0.4218, 0.6388], ["H", "8f", 0.08, 0.3236, 0.459], ["H", "8f", 0.2204, 0.4492, 0.7355], ["H", "8f", 0.2134, 0.275, 0.6522], ["S", "4e", 0, 0.0315, 0.25]], "relaxed_in": "r²SCAN+rVV10", "starting_structure": "a measured one from the Crystallography Open Database"}, "values": {"band_gap_eV": 3.91, "gap_type": "indirect", "valence_top_at": "zone-boundary point k = (1, 0, 0)", "conduction_bottom_at": "zone-boundary point k = (0.5, 0.5, 0)", "least_direct_gap_eV": 3.96, "least_direct_gap_at": "zone-boundary point k = (1, 0, 0)", "band_gap_with_spin_orbit_eV": null}, "ground_state": {"method": "r²SCAN+rVV10", "program": "dft", "energy_above_hull_meV_per_atom": 93, "band_gap_eV": 0.81, "band_gap_with_spin_orbit_eV": 0.82, "magnetic_order": "ferromagnetic", "kind_of_order_is_decided_in_this_method": false}, "notes_on_the_results": {"notes": ["Both edges belong to the minority spin.", "HSE06 with spin–orbit coupling isn't set up here for magnets. The change that the coupling makes in r²SCAN+rVV10 would leave a gap of 3.92 eV, but what it does to this partly filled shell there needn't hold in HSE06.", "The remaining notes are on the crystal's structure and ground state.", "The magnetic order is undecided, since the lowest states are too close to rank with confidence."]}, "run_times": {"this_property": ["HSE06 single point with band energies (78 atoms, 12 k-points, bands at 3 k-points, spin-polarised): 69 min on 32 vCPUs (AMD EPYC)."]}}